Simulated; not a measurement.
{"formula": "C20H26MnN4O12S2", "space_group": "P-1", "property": "relaxed structure and formation energy", "method": {"name": "r²SCAN+rVV10", "program": "dft", "known_error": "On molecular and organic crystals with hydrogen in our tests, none with a Hubbard U, it put 14 formation energies 0.1 eV per atom below their measured enthalpies, and made volumes 5% too small, on average. Its competing phases and elements may have used any of our builds. Put on one zero, their energies agreed within 0.13 meV per atom in nine of ten, but about one magnetic run in fifty ended in another state."}, "notes": ["The hull is built from a list of measured and predicted phases of these elements, in the same method. Most of those were relaxed by a learned potential and then loosely by DFT, which in a few left the potential's cell as it was.", "In our tests the cohesive energies of 22 transition metals missed by 0.4 eV per atom on average, and a compound carries its elements' errors in proportion.", "The formation energy leaves out zero-point energy, which matters with so much hydrogen, and in our tests those of compounds rich in N–H bonds lay 0.06 to 0.19 eV per atom below their measured enthalpies.", "An organic compound can lie far above the hull and still keep, since its bonds change only over high barriers.", "The groups are judged by their atoms' distances, and leave out bonds to metals.", "A label such as N1 counts that element's sites, in the structure's order.", "Our list of phases has no other structure of this formula, so none was compared.", "Without a U, the gap in r²SCAN+rVV10 of a compound with moments on an open d shell can be several times too narrow.", "r²SCAN+rVV10 can choose the wrong magnetic order, or give one to a crystal that really has none."], "caution": "Some of these results are doubtful; see the notes after them.", "values": {"formation_energy_eV_per_atom": -0.5, "energy_above_hull_meV_per_atom": 169, "cohesive_energy_eV_per_atom": 4.78, "band_gap_eV": 0.78, "gap_is_direct": true, "least_direct_gap_eV": 0.78, "density_g_per_cm3": 1.8, "volume_Å3_per_atom": 9.0, "magnetic_order": "ferromagnetic", "kind_of_order_is_decided_in_this_method": false, "net_moment_μB_per_formula_unit": 5.0, "covalent_groups_of_non_metals_per_formula_unit": {"C10H8N2": 1, "C10H10N2": 1, "H2O": 4, "SO4": 2}, "dimensions_of_bonding": 1, "is_polar": false, "nearest_neighbours_Å": {"H–O": 0.97, "N–H": 1.06, "H–C": 1.08, "N–C": 1.34, "C–C": 1.38, "O–S": 1.48, "Mn–O": 2.15}, "neighbours": {"N1": "2 C at 1.34 Å (117° apart) and 1 Mn at 2.30 Å", "N2": "1 H at 1.06 Å and 2 C at 1.34 Å (C–N–C 122°)", "H1, H2, H3, H4, H8, H11, H12 and H13": "1 C at 1.08 to 1.09 Å", "H5, H6 and H9": "1 O at 0.97 to 0.98 Å, facing 1 O at 1.79 to 1.87 Å (O–H···O 151 to 169°)", "H7": "1 O at 0.99 Å, facing 1 O at 1.70 Å (O–H···O 178°)", "H10": "1 N at 1.06 Å, facing 1 O at 1.54 Å (N–H···O 171°)", "Mn": "4 O (2 at 2.15 and 2 at 2.20 Å) and 2 N at 2.30 Å [MnO₄N₂ octahedron, angles 84 to 96°]", "C1, C5, C6 and C8": "1 H at 1.08 to 1.09 Å, 1 N at 1.34 Å and 1 C at 1.38 to 1.39 Å (N–C–C 120 to 123°)", "C2 and C9": "3 C at 1.40 to 1.48 Å", "C3, C4, C7 and C10": "1 H at 1.08 Å and 2 C at 1.38 to 1.40 Å (C–C–C 119 to 120°)", "O1, O5 and O6": "1 S at 1.48 Å", "O2": "2 H at 0.98 and 0.99 Å (107° apart) and 1 Mn at 2.20 Å", "O3": "1 S at 1.49 Å and 1 Mn at 2.15 Å (S–O–Mn 137°)", "O4": "2 H at 0.97 Å (108° apart)", "S": "4 O (3 at 1.48 and 1 at 1.49 Å)"}, "lowest_mixture_of_other_formulas": [{"formula": "(NH4)4(CO3)(HCO3)2·H2O", "space_group": "Fmm2", "share_of_atoms": 0.285, "formation_energy_eV_per_atom": -0.915, "structure_is_from": "the Materials Project"}, {"formula": "C", "share_of_atoms": 0.269}, {"formula": "(NH4)2CO3·H2O", "space_group": "Pnma", "share_of_atoms": 0.262, "formation_energy_eV_per_atom": -0.855, "structure_is_from": "OQMD"}, {"formula": "H2O", "space_group": "R-3", "share_of_atoms": 0.139, "formation_energy_eV_per_atom": -1.067, "structure_is_from": "the Materials Project"}, {"formula": "MnS2", "space_group": "P-3m1", "share_of_atoms": 0.046, "formation_energy_eV_per_atom": -0.8, "structure_is_by_analogy": true}], "energy_above_that_mixture_meV_per_atom": 169}, "structure": {"cell": {"a": 6.768, "b": 9.286, "c": 9.921, "alpha": 74.83, "beta": 89.73, "gamma": 76.76}, "sites": [["N", "2i", 0.0319, 0.8006, 0.199], ["N", "2i", 0.4138, 0.3769, 0.8531], ["H", "2i", 0.0147, 0.0572, 0.6683], ["H", "2i", 0.0389, 0.2547, 0.4584], ["H", "2i", 0.072, 0.4206, 0.2907], ["H", "2i", 0.0835, 0.6355, 0.0897], ["H", "2i", 0.1004, 0.8387, 0.819], ["H", "2i", 0.2383, 0.0178, 0.4441], ["H", "2i", 0.3086, 0.8829, 0.8403], ["H", "2i", 0.3475, 0.603, 0.8606], ["H", "2i", 0.3709, 0.963, 0.5859], ["H", "2i", 0.3776, 0.3427, 0.9595], ["H", "2i", 0.4031, 0.7015, 0.6099], ["H", "2i", 0.4538, 0.7714, 0.4133], ["H", "2i", 0.4789, 0.1533, 0.8376], ["Mn", "1a", 0, 0, 0], ["C", "2i", 0.0004, 0.8265, 0.3251], ["C", "2i", 0.0081, 0.562, 0.4374], ["C", "2i", 0.0131, 0.287, 0.5554], ["C", "2i", 0.0474, 0.5343, 0.3065], ["C", "2i", 0.0562, 0.6553, 0.1919], ["C", "2i", 0.3922, 0.5271, 0.7939], ["C", "2i", 0.4258, 0.579, 0.6547], ["C", "2i", 0.4668, 0.272, 0.7811], ["C", "2i", 0.4821, 0.4735, 0.5751], ["C", "2i", 0.5019, 0.3173, 0.641], ["O", "2i", 0.1295, 0.1538, 0.2739], ["O", "2i", 0.194, 0.8479, 0.8901], ["O", "2i", 0.2439, 0.0869, 0.0601], ["O", "2i", 0.2798, 0.9337, 0.5283], ["O", "2i", 0.3024, 0.3166, 0.109], ["O", "2i", 0.4892, 0.0644, 0.2443], ["S", "2i", 0.2912, 0.1556, 0.1725]], "relaxed_in": "r²SCAN+rVV10", "before_relaxation": {"source": "a measured one from the Crystallography Open Database", "space_group": "P-1", "cell": {"a": 6.962, "b": 9.372, "c": 9.979, "alpha": 74.9, "beta": 89.42, "gamma": 78.24}, "sites": [["N", "2i", 0.0308, 0.7991, 0.1996], ["N", "2i", 0.4119, 0.375, 0.8512], ["H", "2i", 0.0104, 0.0791, 0.6659], ["H", "2i", 0.0336, 0.2653, 0.4713], ["H", "2i", 0.0653, 0.4378, 0.2969], ["H", "2i", 0.0774, 0.6346, 0.1077], ["H", "2i", 0.12, 0.838, 0.829], ["H", "2i", 0.255, 0.008, 0.464], ["H", "2i", 0.293, 0.88, 0.854], ["H", "2i", 0.3609, 0.5913, 0.8472], ["H", "2i", 0.367, 0.954, 0.588], ["H", "2i", 0.379, 0.345, 0.94], ["H", "2i", 0.4212, 0.6773, 0.6167], ["H", "2i", 0.4672, 0.7512, 0.4112], ["H", "2i", 0.4724, 0.1716, 0.8208], ["Mn", "1a", 0, 0, 0], ["C", "2i", 0.0016, 0.8228, 0.326], ["C", "2i", 0.0082, 0.5621, 0.4373], ["C", "2i", 0.0115, 0.289, 0.5558], ["C", "2i", 0.0459, 0.5356, 0.307], ["C", "2i", 0.0542, 0.655, 0.1935], ["C", "2i", 0.396, 0.5232, 0.7936], ["C", "2i", 0.4313, 0.5744, 0.6562], ["C", "2i", 0.4619, 0.2738, 0.7779], ["C", "2i", 0.4822, 0.4732, 0.5754], ["C", "2i", 0.498, 0.3196, 0.6396], ["O", "2i", 0.1322, 0.1553, 0.2717], ["O", "2i", 0.1912, 0.8525, 0.8903], ["O", "2i", 0.2399, 0.0832, 0.063], ["O", "2i", 0.2878, 0.9321, 0.5347], ["O", "2i", 0.3006, 0.3119, 0.1038], ["O", "2i", 0.477, 0.0719, 0.2388], ["S", "2i", 0.286, 0.1551, 0.1707]]}}, "measured": ["Measured at 295 K: a = 6.962 Å, b = 9.372 Å, c = 9.979 Å, α = 74.90°, β = 89.42° and γ = 78.24° (Fan and Zhu, Acta Crystallographica E, 2005; COD 2206761). The relaxed volume is 4.9% smaller. In the measured cell, the relaxed fractional coordinates put every atom but H within 0.11 Å of its measured place, and every H within 0.23 Å. A measured place of H is often rough, above all where it was found with X-rays, which hardly see H and put it too near the atom that it is bonded to."], "notes_on_the_results": {"notes": ["DFT reaches this structure both by itself and after a learned potential has taken the relaxation's first steps. No distortion of lower symmetry was looked for, except any that an order of spins or orbitals brings, so the crystal may be unstable against one.", "Another state ties with parallel spins, which are shown by convention.", "The lowest orders that were compared lie within 1 meV per magnetic atom of each other, so in this method the crystal would order only below about 10 K, if at all, unless other pairs of spins couple more strongly.", "Through its 2 N and 4 O, Mn shares corners with 2 S. Through its 4 O, S shares a corner with 1 Mn. That count leaves out C.", "The strongest bonds, judged by their lengths, form chains and separate C₁₀H₁₀N₂ and H₂O groups, and the shortest contact between those is H–O at 1.54 Å. Between atoms other than H it is N–O at 2.60 Å.", "The formation energy is relative to N₂ molecules, H₂ molecules, antiferromagnetic δ-Mn (lower in r²SCAN+rVV10 than its usual form), graphite, O₂ molecules and orthorhombic S₈.", "The magnetic order is undecided, since the lowest states are too close to rank with confidence.", "The band gap is direct, at the zone-boundary point k = (0, 0, 0.5). Both edges of the gap belong to the majority spin. The valence bands are as high at the zone-boundary point k = (0.5, 0, −0.5), to within 0.01 eV. Here k is in the reciprocal axes of the conventional cell."]}, "run_times": {"relaxation_and_ground_state": ["The learned potential PET-OMat, first guess at the structure, which DFT may not use (65 atoms): 25 s on 4 vCPUs (Intel Xeon).", "r²SCAN+rVV10 single point, 17 runs (spin-polarised): from 17 s (65 atoms, 18 k-points) to 57 s (65 atoms, 96 k-points) on 16 vCPUs (AMD EPYC), summing to 9.3 min.", "r²SCAN+rVV10 relaxation, 6 runs (spin-polarised): from 29 s (65 atoms, 36 k-points, 2 steps) to 2.4 min (65 atoms, 36 k-points, 12 steps) on 16 vCPUs (AMD EPYC), summing to 8.0 min.", "r²SCAN+rVV10 single point with band energies, 2 runs (65 atoms, 72 k-points, spin-polarised): 89 s (bands at 53 k-points) and 1.8 min (bands at 156 k-points) on 16 vCPUs (AMD EPYC).", "r²SCAN+rVV10 single point, 2 runs (65 atoms, 72 k-points, spin-polarised): 81 s to 1.8 min each on 16 vCPUs (AMD EPYC).", "Together these used 6.4 vCPU-hours."]}}